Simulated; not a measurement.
{"formula": "ZnTe", "space_group": "F-43m", "property": "spontaneous polarisation and its reversal", "method": {"name": "the symmetry of the structure as r²SCAN+rVV10 relaxed it, within 0.03 Å", "program": "dft", "known_error": "A shallow polar well can be lost in this method, as that of SbSI, a real ferroelectric, was in our tests."}, "notes": ["The values leave out spin–orbit coupling.", "The remaining notes are on the crystal's structure and ground state.", "The gap in r²SCAN+rVV10 is typically 20 to 30% too narrow, by our tests.", "With spin–orbit coupling a gap in r²SCAN+rVV10 is usually too narrow, so it needn't be nearer the real one than the gap without."], "values": {"spontaneous_polarisation_μC_per_cm2": 0}, "structure": {"cell": {"a": 6.082}, "sites": [["Zn", "4a", 0, 0, 0], ["Te", "4c", 0.25, 0.25, 0.25]], "relaxed_in": "r²SCAN+rVV10", "starting_structure": "a calculated one from the Materials Project"}, "ground_state": {"method": "r²SCAN+rVV10", "program": "dft", "energy_above_hull_meV_per_atom": 0, "magnetic_order": "none"}, "notes_on_the_results": {"notes": ["The polar starting structure relaxes into one that isn't polar, and so has nothing to reverse.", "The remaining notes are on the crystal's structure and ground state.", "The crystal's relaxation began in space group P3_1 with 6 atoms in the primitive cell, and ended within 0.03 Å of the higher symmetry of space group F-43m."]}}